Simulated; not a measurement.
{"formula": "FeGa", "space_group": "R-3m", "property": "surface energy and work function", "of": {"face": "(0 2 -2 1)", "terminations": ["Fe, with Ga at 0.19 Å beneath it as cut", "Ga, with 2 Fe at 0.17 Å beneath it as cut"]}, "method": {"name": "r²SCAN on a slab", "program": "dft", "known_error": "In our r²SCAN tests on four faces of Fe and Ni, work functions were 0.25 to 1.0 eV too low, and Fe's mean surface energy matched measurement; other magnets' are untested."}, "notes": ["The slab was started in the crystal's magnetic order, and no other was tried at the face.", "The surface stress is rough: in our test on one face of a metal, it went from 0.8 to 1.9 N/m with the mesh and the thickness.", "The moments are sizes, for each element's outermost atoms, however deep those lie. Each is within a sphere whose radius is about 0.4 of its atom's shortest bond, so a change in that bond at the face changes the value by that alone.", "The slab's two sides differ, so its energy and stress are their means, and any pair of numbers is in the order of the terminations.", "The slab is bare and stoichiometric. A learned potential (PET-OMat) chose its cut and starting positions, from which r²SCAN relaxed it, with its middle held. A reconstruction may have been missed, and no other thickness was tried.", "The remaining notes are on the crystal's structure and ground state.", "r²SCAN puts the magnetic metals Cr, Fe and Co too low in energy beside many of their compounds, so one that has been made can seem unstable, most of all where that element is among its competing phases.", "r²SCAN can give a metal moments that are too large, or that the real one lacks, and can choose the wrong order."], "values": {"mean_surface_energy_J_per_m2": 1.6, "work_function_eV": [4.39, 4.4], "mean_tensile_surface_stress_averaged_over_directions_N_per_m": 1.8, "outer_atoms_move_out_from_slab_middle_A": [{"Fe": -0.19}, {"Ga": -0.01}], "moment_within_spheres_of_topmost_atoms_μB": [{"Fe": 2.85}, {"Fe": 2.75}], "their_moment_within_spheres_in_the_crystal_μB": [{"Fe": 2.68}, {"Fe": 2.44}]}, "structure": {"cell": {"a": 12.464, "c": 7.7}, "sites": [["Fe", "3a", 0, 0, 0], ["Fe", "18h", 0.0731, 0.9269, 0.251], ["Fe", "18h", 0.1153, 0.8847, 0.5819], ["Ga", "3b", 0, 0, 0.5], ["Ga", "18f", 0.3873, 0, 0], ["Ga", "18h", 0.1163, 0.8837, 0.9256]], "relaxed_in": "r²SCAN", "starting_structure": "a measured one from the Crystallography Open Database", "slab": {"atoms": 78, "thickness_A": 13.3, "surface_cell": {"a": 8.84, "b": 8.84, "gamma": 90.3}}}, "ground_state": {"method": "r²SCAN", "program": "dft", "energy_above_hull_meV_per_atom": 12, "magnetic_order": "ferromagnetic"}, "notes_on_the_results": {"notes": ["The cut breaks 25.6 Fe–Ga (2.48 to 2.67 Å), 21.8 Ga–Ga (2.60 to 3.17 Å) and 15.4 Fe–Fe (2.49 to 2.79 Å) bonds per nm², for the two new faces together.", "Another cut of this face gives 1.6 J/m², as the mean of its two sides."]}, "run_times": {"this_property": ["The learned potential PET-OMat, first guess at the structure, which DFT may not use (26 atoms): 12 s on 4 vCPUs (Intel Xeon).", "The learned potential PET-OMat, screening and relaxations of candidate slabs, 3 runs (at most 96 atoms): from 56 s (1 face) to 1.9 min (6 faces) on 16 vCPUs, summing to 4.0 min.", "r²SCAN relaxation in a fixed cell, 5 runs (25 k-points, spin-polarised, cell with vacuum): from 2.5 min (52 atoms, 7 steps) to 15 min (78 atoms, 9 steps) on 16 vCPUs (AMD EPYC), summing to 30 min.", "r²SCAN single point, 8 runs (spin-polarised): from 2.4 min (26 atoms, 704 k-points) to 8.8 min (78 atoms, 49 k-points, cell with vacuum) on 16 vCPUs (AMD EPYC), summing to 38 min.", "Together these used 19 vCPU-hours.", "These runs were for 5 cuts of its faces together."]}}